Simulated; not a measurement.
{"material": "amorphous SiO₂/largely crystalline HfO₂ with an oxide layer of 75% Ba and 25% Lu", "family": "dipole layers between amorphous silica and largely crystalline hafnia", "design": {"dopant": "Ba", "codopant": "Lu", "share": 25}, "added_cations_1e14_per_cm2": {"Ba": 5.44, "Lu": 1.81}, "method": "Learned potentials made this structure. NEP89 quenched the two films, and PET-MAD relaxed them, and then, with every mass set to 25 u, melted the middle of the stack at 5000 K, held it at 3200 K for 4.5 ps, cooled it to 1400 K in 9 ps and then to 100 K, and relaxed it. r²SCAN at 500 eV (PAW, Γ point, dipole correction) then relaxed it for up to 12 steps, towards 0.12 eV/Å. Atoms tagged 0 stayed where the potentials put them, and those tagged 2 moved as one body. The undoped stacks' and crystalline oxides' values were calculated beforehand in the DFT code, with the same PAW files. A threshold shift is the vacuum step of a blank, which is the same stack with a layer of HfO₂, less this stack's.", "check_against_measurements": "This method missed its check: for six elements, differences between mean shifts were 0.32 V off, where 0.25 was allowed and predicting no change gives 0.44. That supports a large change's direction, and not its size. The other quantities are unchecked. No measured shift was compared for Ba. No measured shift was compared for Lu.", "limits": "There is no silicon channel, gate metal or fixed charge, and the layer was put at the interface by hand. The potentials have no explicit long-range electrostatics. PET-MAD's energies favour large dipoles more than r²SCAN's do, so it probably exaggerates differences between layers. The slab's free faces can set its gap. The melt's height is fixed by an assumed volume for each oxide, which the added thickness mostly repeats.", "note": "This is one small glass. Its step scatters from glass to glass by 0.6 to 1.2 V, depending on the layer, so only the mean of many is a prediction. A state's shares are as the DFT code divides it among the atoms, and another division would give other shares.", "zero_of_the_shifts": "The blank only adds HfO₂ to HfO₂, which should shift nothing, yet its vacuum step lies 0.26 ± 0.05 V from that of the stack with no layer, for an unknown cause. So the zero of these shifts is unsure by about that much, and those from the blank were mostly more negative than the measured ones.", "threshold_shift_of_all_cells_V": {"mean": -1.091, "standard_error": 0.083, "cells": 128, "mean_from_the_stack_with_no_layer": -0.827}, "r2SCAN": {"vacuum_step_hafnia_less_silica_eV": 0.444, "slab_gap_eV": 3.258, "highest_filled_state_shares": {"O": 0.95, "Si": 0.0, "Hf": 0.05, "Ba": 0.0, "Lu": 0.0}, "lowest_empty_state_shares": {"O": 0.63, "Si": 0.09, "Hf": 0.03, "Ba": 0.08, "Lu": 0.18}, "threshold_shift_V": -1.739, "largest_force_left_eV_per_angstrom": 0.341, "dopants": {"Ba": {"effective_coordination_number": 4.66, "oxygen_bond_angstrom": 2.641, "share_of_its_oxygens_on_Si": 0.54, "share_of_its_oxygens_on_Hf": 0.69}, "Lu": {"effective_coordination_number": 5.23, "oxygen_bond_angstrom": 2.239, "share_of_its_oxygens_on_Si": 0.36, "share_of_its_oxygens_on_Hf": 0.82}}, "Si_O_Si_bridges": 40, "oxygens_on_one_Si": 16, "O_O_bonds": 0}, "structure_from_the_learned_potentials": {"cell_angstrom": [10.5, 10.5, 29.0], "elements": "O O Si O O O O Si O O O Si O O O Si O Si Si O O O O O O O Si O Si Si O O O Si O O Si O Si O Si O O O O Si O O Si O Si O O O O Si O O Si O O Si Si O O Si Si O Si Si O O O O Hf O O O O O O O O O Hf Hf O Hf Hf O O Hf O Hf O O O Hf O Hf Hf O O O O O O Hf Hf O O O Hf Hf O O Hf O Hf O O Hf O O O Hf O O O O Hf Hf O Hf O O O Hf O O O O Hf Hf O O Ba O Ba O O Ba Ba O O Ba O O Ba Lu Lu", "tags": "10001001100001100100101100100110101011111001100111110011100001001111001122121112221222121112211211212121222122111212121122221221111222112111212111111111111111111", "positions_angstrom": [[8.427, 7.249, 9.835], [10.329, 9.98, 5.226], [3.38, 1.358, 5.929], [6.757, 5.049, 8.123], [0.709, 9.25, 9.737], [6.169, 8.656, 5.426], [4.841, 9.188, 7.608], [3.914, 7.157, 10.368], [7.53, 7.507, 14.902], [3.032, 5.545, 5.001], [8.821, 7.913, 5.302], [7.364, 7.682, 5.969], [7.902, 3.769, 6.154], [8.804, 9.734, 8.892], [6.102, 5.785, 16.445], [0.332, 0.782, 6.044], [10.494, 8.426, 7.334], [4.086, 2.084, 8.953], [10.331, 9.633, 8.424], [9.469, 2.91, 8.15], [9.252, 4.701, 10.337], [4.723, 3.605, 8.75], [4.763, 6.18, 9.38], [5.051, 0.788, 9.406], [10.488, 4.592, 6.446], [1.016, 7.548, 5.035], [10.178, 3.656, 9.45], [3.54, 8.05, 5.663], [9.413, 3.357, 6.59], [7.596, 9.194, 15.203], [8.984, 4.202, 15.936], [0.295, 0.471, 7.648], [2.39, 3.409, 12.142], [10.304, 8.426, 5.704], [4.218, 6.812, 11.88], [1.853, 0.997, 5.609], [1.212, 8.109, 10.766], [4.952, 6.986, 14.609], [1.772, 2.284, 11.209], [8.36, 6.121, 12.23], [9.886, 3.36, 14.925], [9.912, 2.078, 5.722], [6.963, 6.157, 5.666], [6.359, 4.42, 10.767], [0.879, 4.613, 8.923], [3.625, 4.202, 5.767], [1.872, 6.428, 7.166], [2.304, 7.108, 10.11], [7.813, 8.459, 8.986], [4.149, 8.806, 10.125], [5.686, 4.808, 9.345], [2.178, 0.998, 16.159], [3.558, 1.579, 7.536], [3.666, 2.724, 5.078], [0.091, 7.008, 11.219], [5.101, 9.673, 9.128], [0.304, 2.571, 10.485], [4.324, 0.111, 5.462], [2.386, 6.914, 5.683], [5.187, 4.408, 6.135], [7.48, 7.823, 7.569], [1.821, 10.161, 13.13], [4.714, 9.126, 6.007], [2.556, 3.998, 6.991], [3.346, 10.295, 13.733], [9.171, 6.292, 10.888], [6.388, 6.298, 14.941], [2.888, 2.008, 10.042], [6.7, 4.818, 6.512], [1.29, 4.928, 7.402], [1.746, 8.803, 12.144], [6.532, 9.127, 9.694], [6.37, 5.767, 23.935], [1.12, 8.521, 22.174], [4.072, 6.439, 16.491], [1.111, 5.793, 21.983], [8.849, 9.44, 16.235], [4.63, 1.802, 15.633], [5.923, 4.866, 20.188], [4.624, 8.523, 22.162], [4.622, 0.548, 21.977], [6.37, 0.517, 23.93], [5.68, 2.002, 19.205], [2.867, 5.768, 23.929], [9.872, 9.641, 22.472], [8.118, 1.804, 23.567], [3.145, 5.028, 15.458], [8.119, 7.053, 23.564], [0.356, 0.213, 16.302], [3.021, 1.904, 19.577], [1.079, 4.227, 18.161], [4.62, 1.806, 23.561], [4.618, 3.272, 22.172], [4.334, 3.48, 19.54], [7.183, 2.23, 12.665], [9.87, 8.206, 23.999], [2.833, 7.237, 20.133], [1.358, 5.824, 19.682], [6.368, 8.208, 23.986], [4.572, 0.44, 19.779], [4.619, 7.058, 23.556], [8.208, 4.133, 18.616], [6.367, 2.958, 23.996], [2.775, 9.836, 20.222], [1.116, 3.269, 22.171], [9.867, 5.764, 23.935], [8.126, 8.518, 22.174], [8.258, 5.704, 19.835], [9.865, 4.388, 22.464], [9.866, 2.956, 23.992], [9.633, 1.706, 15.136], [5.998, 9.649, 20.345], [5.061, 6.841, 20.179], [2.866, 4.389, 22.464], [10.132, 9.719, 20.358], [2.873, 8.207, 23.985], [4.033, 10.415, 15.977], [9.873, 0.515, 23.943], [0.968, 0.504, 19.798], [3.269, 8.366, 16.279], [2.867, 2.957, 23.991], [2.873, 9.64, 22.46], [8.125, 0.542, 21.986], [4.621, 5.793, 21.979], [1.887, 6.713, 17.844], [1.118, 1.804, 23.563], [2.874, 0.516, 23.928], [0.934, 3.751, 15.064], [10.36, 1.458, 17.783], [4.123, 4.205, 17.756], [7.614, 4.223, 12.425], [6.37, 4.389, 22.466], [8.116, 3.264, 22.172], [1.116, 7.055, 23.563], [10.05, 4.672, 20.378], [1.094, 9.634, 17.933], [8.117, 5.792, 21.982], [2.76, 8.48, 18.432], [10.298, 2.025, 20.265], [4.164, 10.127, 17.958], [1.115, 0.546, 21.982], [2.833, 4.59, 20.368], [6.376, 9.641, 22.461], [9.982, 3.213, 18.804], [7.896, 9.907, 13.755], [9.377, 3.476, 13.324], [6.595, 3.23, 16.805], [6.641, 4.976, 13.976], [8.112, 9.42, 19.007], [9.733, 6.763, 19.005], [4.576, 7.25, 18.318], [10.11, 6.505, 16.558], [5.476, 8.766, 12.802], [1.46, 0.927, 12.104], [0.642, 10.092, 14.23], [4.594, 2.326, 13.233], [6.957, 7.224, 19.765], [6.066, 9.671, 15.594], [2.228, 5.656, 13.208], [2.456, 3.313, 16.575], [8.917, 1.157, 13.241]]}, "structure_after_r2SCAN": {"cell_angstrom": [10.5, 10.5, 29.0], "elements": "O O Si O O O O Si O O O Si O O O Si O Si Si O O O O O O O Si O Si Si O O O Si O O Si O Si O Si O O O O Si O O Si O Si O O O O Si O O Si O O Si Si O O Si Si O Si Si O O O O Hf O O O O O O O O O Hf Hf O Hf Hf O O Hf O Hf O O O Hf O Hf Hf O O O O O O Hf Hf O O O Hf Hf O O Hf O Hf O O Hf O O O Hf O O O O Hf Hf O Hf O O O Hf O O O O Hf Hf O O Ba O Ba O O Ba Ba O O Ba O O Ba Lu Lu", "tags": "10001001100001100100101100100110101011111001100111110011100001001111001122121112221222121112211211212121222122111212121122221221111222112111212111111111111111111", "positions_angstrom": [[8.136, 7.235, 9.976], [10.329, 9.98, 5.226], [3.38, 1.358, 5.929], [6.757, 5.049, 8.123], [0.749, 9.294, 9.701], [6.169, 8.656, 5.426], [4.841, 9.188, 7.608], [3.832, 7.13, 10.265], [6.803, 7.574, 14.697], [3.032, 5.545, 5.001], [8.821, 7.913, 5.302], [7.364, 7.682, 5.969], [7.902, 3.769, 6.154], [8.816, 9.659, 8.948], [5.445, 5.9, 16.328], [0.332, 0.782, 6.044], [10.494, 8.426, 7.334], [4.024, 2.129, 8.963], [10.331, 9.633, 8.424], [9.469, 2.91, 8.15], [9.178, 4.807, 10.136], [4.723, 3.605, 8.75], [4.674, 6.185, 9.242], [4.917, 0.8, 9.456], [10.488, 4.592, 6.446], [1.016, 7.548, 5.035], [10.128, 3.72, 9.417], [3.54, 8.05, 5.663], [9.413, 3.357, 6.59], [7.007, 9.226, 15.018], [8.304, 4.288, 15.348], [0.295, 0.471, 7.648], [2.093, 3.539, 12.092], [10.304, 8.426, 5.704], [4.161, 6.768, 11.759], [1.853, 0.997, 5.609], [1.109, 8.103, 10.726], [4.191, 7.031, 14.492], [1.625, 2.375, 11.123], [8.385, 5.951, 12.312], [9.358, 3.253, 14.719], [9.912, 2.078, 5.722], [6.963, 6.157, 5.666], [6.296, 4.538, 10.753], [0.897, 4.607, 8.914], [3.625, 4.202, 5.767], [1.872, 6.428, 7.166], [2.207, 7.098, 10.086], [7.735, 8.448, 9.023], [4.054, 8.784, 10.042], [5.646, 4.845, 9.316], [1.566, 0.868, 16.039], [3.558, 1.579, 7.536], [3.666, 2.724, 5.078], [-0.068, 7.054, 11.106], [5.03, 9.704, 9.125], [0.157, 2.59, 10.426], [4.324, 0.111, 5.462], [2.386, 6.914, 5.683], [5.187, 4.408, 6.135], [7.48, 7.823, 7.569], [1.451, 10.257, 12.998], [4.714, 9.126, 6.007], [2.556, 3.998, 6.991], [2.894, 10.365, 13.752], [9.026, 6.253, 10.9], [5.647, 6.393, 14.815], [2.782, 2.198, 9.972], [6.7, 4.818, 6.512], [1.29, 4.928, 7.402], [1.565, 8.8, 12.135], [6.48, 9.229, 9.656], [5.617, 5.942, 23.683], [0.367, 8.696, 21.922], [3.332, 6.4, 16.462], [0.359, 5.968, 21.731], [8.293, 9.406, 16.006], [3.891, 1.934, 15.762], [5.41, 4.992, 20.047], [3.871, 8.698, 21.91], [3.87, 0.722, 21.726], [5.618, 0.692, 23.678], [5.05, 2.157, 19.131], [2.115, 5.943, 23.677], [9.12, 9.816, 22.22], [7.366, 1.979, 23.315], [2.611, 4.912, 15.317], [7.366, 7.228, 23.312], [-0.284, 0.261, 16.12], [2.444, 2.151, 18.958], [0.408, 4.329, 17.967], [3.867, 1.98, 23.309], [3.866, 3.446, 21.92], [3.78, 3.754, 19.421], [6.642, 2.33, 12.756], [9.117, 8.38, 23.747], [1.955, 7.462, 19.9], [0.633, 5.958, 19.445], [5.615, 8.383, 23.734], [3.8, 0.661, 19.532], [3.867, 7.232, 23.304], [7.611, 4.244, 18.245], [5.615, 3.133, 23.744], [2.005, 10.096, 19.986], [0.363, 3.443, 21.919], [9.114, 5.938, 23.683], [7.373, 8.692, 21.922], [7.537, 5.749, 19.579], [9.112, 4.562, 22.212], [9.114, 3.131, 23.74], [8.874, 1.66, 15.04], [5.077, 9.501, 20.034], [4.508, 7.391, 20.031], [2.114, 4.564, 22.212], [9.3, 9.833, 20.104], [2.12, 8.382, 23.734], [3.438, 10.436, 15.874], [9.12, 0.69, 23.692], [0.149, 0.562, 19.554], [2.623, 8.458, 16.12], [2.115, 3.132, 23.74], [2.12, 9.815, 22.209], [7.373, 0.717, 21.734], [3.868, 5.968, 21.727], [1.362, 6.714, 17.54], [0.365, 1.979, 23.312], [2.122, 0.691, 23.676], [0.366, 3.442, 15.152], [9.781, 1.517, 17.604], [3.566, 4.478, 17.645], [7.241, 4.256, 12.574], [5.617, 4.564, 22.214], [7.364, 3.439, 21.92], [0.364, 7.23, 23.311], [9.311, 4.752, 20.144], [0.3, 9.614, 17.724], [7.364, 5.967, 21.731], [2.028, 8.599, 18.206], [9.556, 2.115, 20.066], [3.525, 10.155, 17.836], [0.363, 0.721, 21.731], [2.113, 4.692, 20.128], [5.624, 9.815, 22.209], [9.35, 3.307, 18.606], [7.312, 9.861, 13.541], [9.08, 3.26, 13.055], [5.979, 3.358, 16.59], [5.95, 5.089, 13.841], [7.35, 9.52, 18.696], [9.11, 6.787, 18.735], [3.9, 7.413, 18.223], [9.498, 6.459, 16.315], [4.881, 8.958, 12.765], [1.462, 0.937, 11.866], [0.077, 10.329, 13.852], [4.082, 2.626, 13.418], [6.374, 7.338, 19.388], [5.531, 9.812, 15.457], [2.051, 5.879, 13.107], [1.967, 3.168, 16.622], [8.38, 1.098, 13.086]]}, "run_times": ["melt and quench of 2 cells with the learned potential PET-MAD, 64 runs (161 atoms): 1,954 to 5,116 s each on 4 vCPUs (AMD EPYC, Intel Xeon).", "r²SCAN relaxation, 128 runs (161 atoms): 110 to 1,022 s each on 16 vCPUs (AMD EPYC, Intel Xeon).", "HSE06 single point, 4 runs (161 atoms): 421 to 685 s each on 16 vCPUs (AMD EPYC, Intel Xeon)."]}